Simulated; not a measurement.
{"formula": "PN2H", "space_group": "P2_12_12_1", "property": "Raman spectrum", "method": {"name": "harmonic modes at Γ, from force constants, Born charges and Raman tensors by perturbation theory in r²SCAN, with Placzek's formula for a powder's areas at 532 nm and 300 K, off resonance", "program": "The DFT code, with our own scripts for the modes, their symmetries and their areas", "known_error": "In our tests on 40 insulators, half of 110 measured Raman lines were met within 1.4%, and nine in ten within 7%; the line of largest area was the one that is measured strongest in 8 of 10 crystals (whose spectra we took from memory), and no efficiency was set against a measured one."}, "notes": ["Strongest means of largest area. Widths aren't calculated, and a narrow line may stand taller.", "Only a few kinds of bond are examined in naming a mode's motion, so it may also stretch others.", "Stability away from Γ wasn't calculated.", "The remaining notes are on the crystal's structure and ground state.", "The gap in r²SCAN is typically 20 to 30% too narrow, by our tests."], "caution": "Some of these results are doubtful; see the notes after them.", "values": {"lines_allowed_by_symmetry": 45, "strongest_line_cm-1": 545, "strongest_line_percent_of_area": 28, "strongest_line_efficiency_1e-9_per_cm_per_sr": 170, "total_efficiency_1e-9_per_cm_per_sr": 610, "lines": [{"frequency_cm-1": 98, "symmetry": "A", "area_percent_of_strongest": 6, "kinetic_energy_and_motion": "N 71%, P 26%"}, {"frequency_cm-1": 111, "symmetry": "A", "area_percent_of_strongest": 1, "kinetic_energy_and_motion": "N 63%, P 27%; shifts NH groups"}, {"frequency_cm-1": 254, "symmetry": "B3", "area_percent_of_strongest": 15, "kinetic_energy_and_motion": "N 93%"}, {"frequency_cm-1": 258, "symmetry": "B2", "area_percent_of_strongest": 1, "kinetic_energy_and_motion": "N 84%; shifts NH groups"}, {"frequency_cm-1": 334, "symmetry": "B3", "area_percent_of_strongest": "<1", "kinetic_energy_and_motion": "N 63%, P 33%"}, {"frequency_cm-1": 342, "symmetry": "B2", "area_percent_of_strongest": 4, "kinetic_energy_and_motion": "N 53%, P 37%"}, {"frequency_cm-1": 376, "symmetry": "A", "area_percent_of_strongest": 11, "kinetic_energy_and_motion": "N 50%, P 47%"}, {"frequency_cm-1": 378, "symmetry": "B1", "area_percent_of_strongest": "<1", "kinetic_energy_and_motion": "N 71%, P 27%"}, {"frequency_cm-1": 390, "symmetry": "B1", "area_percent_of_strongest": 1, "kinetic_energy_and_motion": "N 73%"}, {"frequency_cm-1": 413, "symmetry": "A", "area_percent_of_strongest": 5, "kinetic_energy_and_motion": "N 52%, P 44%"}, {"frequency_cm-1": 434, "symmetry": "B1", "area_percent_of_strongest": "<1", "kinetic_energy_and_motion": "N 38%, P 36%, H 26%"}, {"frequency_cm-1": 441, "symmetry": "B2", "area_percent_of_strongest": "<1", "kinetic_energy_and_motion": "H 58%, P 23%, N 19%; turns NH groups"}, {"frequency_cm-1": 443, "symmetry": "A", "area_percent_of_strongest": 8, "kinetic_energy_and_motion": "H 78%, P 16%; turns NH groups"}, {"frequency_cm-1": 466, "symmetry": "B3", "area_percent_of_strongest": 1, "kinetic_energy_and_motion": "N 70%, H 22%; shifts NH groups"}, {"frequency_cm-1": 481, "symmetry": "B1", "area_percent_of_strongest": 2, "kinetic_energy_and_motion": "N 54%, H 42%"}, {"frequency_cm-1": 504, "symmetry": "B3", "area_percent_of_strongest": 2, "kinetic_energy_and_motion": "H 51%, N 30%, P 19%"}, {"frequency_cm-1": 515, "symmetry": "B1", "area_percent_of_strongest": 2, "kinetic_energy_and_motion": "N 54%, P 29%, H 17%"}, {"frequency_cm-1": 524, "symmetry": "B2", "area_percent_of_strongest": 2, "kinetic_energy_and_motion": "P 50%, N 45%"}, {"frequency_cm-1": 545, "symmetry": "A", "area_percent_of_strongest": 100, "kinetic_energy_and_motion": "N 83%"}, {"frequency_cm-1": 550, "symmetry": "B2", "area_percent_of_strongest": "<1", "kinetic_energy_and_motion": "N 71%, H 19%"}, {"frequency_cm-1": 563, "symmetry": "B3", "area_percent_of_strongest": "<1", "kinetic_energy_and_motion": "P 58%, N 23%, H 20%"}, {"frequency_cm-1": 595, "symmetry": "A", "area_percent_of_strongest": 51, "kinetic_energy_and_motion": "N 59%, P 36%; shifts NH groups"}, {"frequency_cm-1": 698, "symmetry": "B3", "area_percent_of_strongest": "<1", "kinetic_energy_and_motion": "N 64%, P 34%"}, {"frequency_cm-1": 729, "symmetry": "B2", "area_percent_of_strongest": "<1", "kinetic_energy_and_motion": "N 72%, P 24%; shifts NH groups"}, {"frequency_cm-1": 794, "symmetry": "A", "area_percent_of_strongest": 10, "kinetic_energy_and_motion": "P 52%, N 46%; stretches P–N"}, {"frequency_cm-1": 845, "symmetry": "B3", "area_percent_of_strongest": "<1", "kinetic_energy_and_motion": "P 51%, N 46%; stretches P–N"}, {"frequency_cm-1": 864, "symmetry": "B1", "area_percent_of_strongest": "<1", "kinetic_energy_and_motion": "P 55%, N 43%; stretches P–N"}, {"frequency_cm-1": 868, "symmetry": "B2", "area_percent_of_strongest": "<1", "kinetic_energy_and_motion": "P 63%, N 33%; stretches P–N"}, {"frequency_cm-1": 922, "symmetry": "A", "area_percent_of_strongest": "<1", "kinetic_energy_and_motion": "N 67%, P 18%; shifts NH groups"}, {"frequency_cm-1": 936, "symmetry": "B2", "area_percent_of_strongest": "<1", "kinetic_energy_and_motion": "N 67%, P 21%; shifts NH groups"}, {"frequency_cm-1": 947, "symmetry": "B1", "area_percent_of_strongest": 1, "kinetic_energy_and_motion": "N 73%; shifts NH groups"}, {"frequency_cm-1": 988, "symmetry": "B1", "area_percent_of_strongest": "<1", "kinetic_energy_and_motion": "P 64%, N 33%; stretches P–N"}, {"frequency_cm-1": 1005, "symmetry": "B3", "area_percent_of_strongest": "<1", "kinetic_energy_and_motion": "N 58%, H 23%, P 19%; shifts NH groups"}, {"frequency_cm-1": 1162, "symmetry": "A", "area_percent_of_strongest": "<1", "kinetic_energy_and_motion": "N 76%, P 23%; stretches P–N"}, {"frequency_cm-1": 1173, "symmetry": "B3", "area_percent_of_strongest": "<1", "kinetic_energy_and_motion": "N 80%, P 19%; stretches P–N"}, {"frequency_cm-1": 1181, "symmetry": "B1", "area_percent_of_strongest": "<1", "kinetic_energy_and_motion": "N 94%; stretches P–N"}, {"frequency_cm-1": 1251, "symmetry": "B2", "area_percent_of_strongest": 2, "kinetic_energy_and_motion": "N 82%; stretches P–N"}, {"frequency_cm-1": 1347, "symmetry": "B1", "area_percent_of_strongest": 3, "kinetic_energy_and_motion": "H 86%; turns NH groups"}, {"frequency_cm-1": 1351, "symmetry": "A", "area_percent_of_strongest": 4, "kinetic_energy_and_motion": "H 80%, N 19%; turns NH groups"}, {"frequency_cm-1": 1363, "symmetry": "B2", "area_percent_of_strongest": 3, "kinetic_energy_and_motion": "H 76%, N 20%; turns NH groups"}, {"frequency_cm-1": 1377, "symmetry": "B3", "area_percent_of_strongest": 1, "kinetic_energy_and_motion": "H 78%, N 19%; turns NH groups"}, {"frequency_cm-1": 3414, "symmetry": "A", "area_percent_of_strongest": 87, "kinetic_energy_and_motion": "H 93%; stretches N–H"}, {"frequency_cm-1": 3417, "symmetry": "B2", "area_percent_of_strongest": 18, "kinetic_energy_and_motion": "H 93%; stretches N–H"}, {"frequency_cm-1": 3418, "symmetry": "B3", "area_percent_of_strongest": 3, "kinetic_energy_and_motion": "H 93%; stretches N–H"}, {"frequency_cm-1": 3419, "symmetry": "B1", "area_percent_of_strongest": 2, "kinetic_energy_and_motion": "H 93%; stretches N–H"}], "optical_modes_by_where_symmetry_allows_them": {"Raman": "12A", "Raman and infrared": "11B1 + 11B2 + 11B3"}, "mean_electronic_permittivity": 3.53}, "structure": {"cell": {"a": 4.682, "b": 4.697, "c": 7.045}, "sites": [["P", "4a", 0.0191, 0.2395, 0.3849], ["N", "4a", 0.1473, 0.4827, 0.2359], ["N", "4a", 0.2134, 0.8986, 0.9894], ["H", "4a", 0.1467, 0.5492, 0.6944]], "relaxed_in": "r²SCAN", "starting_structure": "a calculated one from the Materials Project"}, "ground_state": {"method": "r²SCAN", "program": "dft", "energy_above_hull_meV_per_atom": 0, "magnetic_order": "none"}, "notes_on_the_results": {"notes": ["The line at 3414 cm⁻¹ is 87% as strong as the strongest, so a small error could make them change places.", "In the vibration at 545 cm⁻¹, with the largest move of an atom taken as 0.1 Å, the first-order changes of length include +0.02 to +0.03 Å for P–N (1.59 to 1.67 Å long).", "For the three strongest lines, the sites with at least 15% of the kinetic energy are: N2 (75%) in the A line at 545 cm⁻¹; H (93%) in the A line at 3414 cm⁻¹; N1 (59%) and P (36%) in the A line at 595 cm⁻¹. An element's sites are numbered in the structure's order.", "Polar modes are given at their transverse frequencies, with only the Raman area that is scattered within about 15 cm⁻¹ of those. Their longitudinal and oblique waves scatter at other frequencies, up to 3444 cm⁻¹, and are left out of the lines, the total and the shares."]}, "run_times": {"this_property": ["r²SCAN DFPT Γ-point phonons, permittivity and Born charges with their ground state (16 atoms, 72 k-points, further k-points of its own for the field's response): 18 s on 16 vCPUs (AMD EPYC).", "r²SCAN DFPT Raman tensors and χ⁽²⁾ with their ground state (16 atoms, 48 k-points, further k-points of its own for the field's response): 24 s on 16 vCPUs (Intel Xeon).", "Together these used 11 vCPU-minutes."]}}